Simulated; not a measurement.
{"property": "formation energy and charge levels of a defect in a 2D semiconductor or insulator", "host": "monolayer ZrS₂ (1T)", "formula": "ZrS2", "defect": "an adatom of Se", "symbol": "Se_ad", "series": ["Adatoms on monolayer ZrS₂, with what is put in changing", "Monolayers with Se as an adatom, with the host changing"], "method": "Plane-wave PAW DFT in our DFT code, on a free-standing monolayer that repeats only in its plane, with no symmetry and no vibrations. r²SCAN+rVV10 made 100 rough relaxations in a cell of 36 sites at one k-point, from different sites, remade bonds, random moves and net spins, and from the lowest neutral shapes among 120 relaxations in a learned potential. The search had no starts from the learned potential PET-MAD. In 3,051 other cases its starts gave a neutral form over 0.1 eV (4% of a typical gap) below the other first starts' in 1.0%, and such a form of another defect in 2.4%. That test covered only neutral states. r²SCAN+rVV10 relaxed the lowest few at each charge in the main cell of 108 sites at Γ, and HSE06, which has no dispersion here, relaxed the lowest few of those, and each charge's shape at the next. r²SCAN+rVV10 also tried HSE06's lowest. rev-vdW-DF2 relaxed only r²SCAN+rVV10's lowest, or failing that HSE06's. Each of these three functionals has its own lattice, which is held. Forces were brought under 0.025 eV/Å. The charges from −2 to +2 were tried. The screened hybrid is a single point on HSE06's structure. It is r²SCAN with a share of exact exchange that follows the sheet's calculated screening, from 9% at short range to 100% at long range. Spin–orbit coupling is only in the values that name it, which are single points with any moment along the normal. Each listed charge's lowest state in the main cell was tested by our DFT code's search for lower electronic states. A charged cell is corrected to a lone defect by our own form of the dielectric-slab correction (after Komsa and others, Phys. Rev. X 4, 031044), with r²SCAN+rVV10's static polarisabilities and the far atoms' potentials.", "lab_check_and_known_error": "This kind missed its lab check for levels, sites and ionisation energies, and passed it for the type of doping. The levels were measured by tunnelling in Mo and W dichalcogenides on substrates, while these sheets are free, and are themselves uncertain by 0.1 to 0.35 eV. With spin–orbit shifts added, HSE06's one-electron levels missed 21 measured depths by 0.30 eV on average (14% of the gap, against a mark of 10%), mostly by being shallower, and ordered 87% of clearly different pairs rightly. Its charge transition levels missed 12 by 0.29 eV (15%), the screened hybrid's by 0.27 (14%), and both ordered only 55% rightly. HSE06 had the measured type of doping in 24 of 26 cases, and the site, shape or spin in 10 of 14, some of them measured on thicker crystals, and two hosts' ionisation energies missed by 3% on average. Before doubtful measurements were set aside those were 25 of 29, 10 of 15 and, for three hosts, 6%. No formation energy was checked against a measurement. In r²SCAN+rVV10, and mostly in Mo and W dichalcogenides, a cell about twice as large moved formation energies and levels by 0.02 eV on average (under 1% of the mean energy or gap), though a shallow carrier's can move by 0.2. In that functional VASP repeated 49 formation energies to 0.02 eV on average (0.7% of their mean size), and 99 levels to under 0.01 eV (0.3% of the gap). In 59 cases from across this kind, a search with three times the starts found an HSE06 state that was over 0.1 eV lower (4% of a typical gap) at 10 of 195 charges, by up to 0.85 eV, though at none in a Mo or W dichalcogenide.", "definitions": "A defect counts as named while its guests stay near their sites and no other atom leaves its own by most of a bond. Other defects of the same atoms, such as swaps, weren't searched in full. Charge transition levels are thermodynamic, between the lowest shapes and spins found at each charge, and include the weakly screened energy of charging a sheet in vacuum. Of the band gaps, only the screened hybrid's and G₀W₀'s have that energy too, so a level just beyond another method's edge (a negative depth) can be inside a free sheet's gap. The screened hybrid's depths can be a few tenths of an eV too large, as its gap is mostly wider than G₀W₀'s and lacks spin–orbit coupling. A substrate or a dielectric would narrow the gap, and make donors and acceptors shallower. A carrier spreads over the cell if its mean weight on the outer half of the atoms is over 60% of that on all. A charge that is only such a carrier isn't counted, and a method that doesn't hold a charge has no value for its levels. A defect that is positive at mid-gap acts as a donor, and one that is negative as an acceptor, while a neutral one may still be a deep trap. There two charges are given where a level lies within 0.1 eV, and a neutral defect's spread carrier counts as given up. The screening length is 2π times the in-plane polarisability. One-electron levels are Kohn–Sham eigenvalues above that method's valence band, aligned by the far atoms with no charge correction. They're among the ten bands on either side of the last filled one, less those that spread over the cell. Without spin or spin–orbit coupling each holds two electrons. HSE06's solid reservoirs have r²SCAN+rVV10's cells, which are scaled to its own minimum unless they hold layers, chains or molecules. In a limit that is rich in one of the host's elements, the monolayer sets the other's, and no further compound is considered. A method in which the monolayer is unstable against its elements has no such limits. Heights count from the bent sheet, and nearest atoms are in Å from the defect's middle, with z along the normal. Moments are Hirshfeld's. A small v is a vacancy.", "notes": ["Se_ad(-1) is counted, in r²SCAN+rVV10 and the runs that start from it, with another shape. There: One Se lies 0.95 Å beyond the sheet's outer plane of atoms, in a hollow, with 1 S at 2.49 Å and 3 Zr at 2.71 (×2) and 3.20 Å. The sheet bends by 0.5 Å across the cell.", "Se_ad(-2) bends or strains the whole cell, so its energy depends on the cell's size.", "In HSE06 the charge -2 is stable over less than 0.15 eV, which is within the method's error."], "host_values": {"lattice_constants_Å": {"HSE06": [3.678], "r²SCAN+rVV10": [3.678], "rev-vdW-DF2": [3.664]}, "bonds_in_HSE06_Å": {"Zr–S": [2.56]}, "band_gap_eV": {"HSE06": 2.05, "screened hybrid": 2.86, "r²SCAN+rVV10": 1.54, "rev-vdW-DF2": 1.14, "r²SCAN+rVV10 with spin–orbit coupling": 1.49, "G₀W₀ from r²SCAN, on HSE06's structure": 2.77}, "valence_band_from_the_vacuum_eV": {"HSE06": -7.11, "screened hybrid": -7.51, "r²SCAN+rVV10": -6.8, "rev-vdW-DF2": -6.59, "r²SCAN+rVV10 with spin–orbit coupling": -6.76}, "static_screening_length_in_r²SCAN+rVV10_Å": 122.3, "carriers_trapped_by_the_perfect_sheet": {"about": "In the same cells and methods, the sheet with no defect was searched for a pair of holes or of electrons that traps itself, from joined atoms and broken bonds, and in HSE06 for a single carrier, from a few distortions. A positive depth means that they are lower trapped than in the band, and a negative one that the state is metastable. No barrier to trapping was calculated, and none of this was checked against a measurement.", "states": [{"carriers": "two holes", "structure_in_HSE06": "Of the host's atoms, these have drawn together: S–S from 3.68 to 2.08 Å. Of the host's atoms, these have drawn apart: S–Zr from 2.56 to 3.67 Å (×2). The sheet bends by 0.3 Å across the cell.", "transition": "(+2/0)", "above_the_valence_band_eV": {"HSE06": -0.04, "screened hybrid": 0.24, "r²SCAN+rVV10": -0.44}}]}, "formation_energy_eV_per_formula_unit": {"HSE06": -5.29, "r²SCAN+rVV10": -5.19, "rev-vdW-DF2": -4.7}}, "formation_energy_when_neutral_eV": {"caution": "Some of these results are doubtful; see the notes after them.", "from solid Se (P3_121)": {"HSE06": 0.88, "r²SCAN+rVV10": 0.98, "rev-vdW-DF2": 0.89}, "notes_on_the_results": {"caution": ["In HSE06 the neutral adatom has moved one of the sheet's atoms 1.3 Å off its site, so this isn't a plain adatom's value."]}}, "energy_released_as_the_free_neutral_atom_joins_the_sheet_eV": {"HSE06": 1.48, "r²SCAN+rVV10": 1.72, "rev-vdW-DF2": 1.93}, "charge_with_the_Fermi_level_at_mid_gap": {"HSE06": "0", "screened hybrid": "0", "r²SCAN+rVV10": "0", "rev-vdW-DF2": "0"}, "charges_stable_within_the_gap": {"HSE06": [2, 0, -2], "screened hybrid": [2, 0, -2]}, "charge_transition_levels": [{"transition": "(+2/+1)", "from_the_vacuum_eV": {"HSE06": -6.53, "screened hybrid": -6.63, "r²SCAN+rVV10": -6.58, "rev-vdW-DF2": -6.5, "r²SCAN+rVV10 with spin–orbit coupling": -6.59}, "above_the_valence_band_eV": {"HSE06": 0.58, "screened hybrid": 0.87, "r²SCAN+rVV10": 0.22, "rev-vdW-DF2": 0.1, "r²SCAN+rVV10 with spin–orbit coupling": 0.16}, "below_the_conduction_band_eV": {"HSE06": 1.48, "screened hybrid": 1.98, "r²SCAN+rVV10": 1.32, "rev-vdW-DF2": 1.04, "r²SCAN+rVV10 with spin–orbit coupling": 1.33}, "notes_on_the_results": {"caution": ["In HSE06 the charge +1 is never the lowest (negative U)."]}}, {"transition": "(+1/0)", "caution": "Some of these results are doubtful; see the notes after them.", "from_the_vacuum_eV": {"HSE06": -6.7, "screened hybrid": -6.7, "r²SCAN+rVV10": -6.69, "rev-vdW-DF2": -6.79, "r²SCAN+rVV10 with spin–orbit coupling": -6.67}, "above_the_valence_band_eV": {"HSE06": 0.41, "screened hybrid": 0.81, "r²SCAN+rVV10": 0.11, "rev-vdW-DF2": -0.19, "r²SCAN+rVV10 with spin–orbit coupling": 0.08}, "below_the_conduction_band_eV": {"HSE06": 1.65, "screened hybrid": 2.05, "r²SCAN+rVV10": 1.43, "rev-vdW-DF2": 1.33, "r²SCAN+rVV10 with spin–orbit coupling": 1.41}, "notes_on_the_results": {"caution": ["In HSE06 the neutral adatom has moved one of the sheet's atoms 1.3 Å off its site, so this level may join two forms. In HSE06 the charge +1 is never the lowest (negative U)."]}}, {"transition": "(0/-1)", "caution": "Some of these results are doubtful; see the notes after them.", "from_the_vacuum_eV": {"HSE06": -5.0, "screened hybrid": -5.03, "r²SCAN+rVV10": -4.78, "rev-vdW-DF2": -4.95, "r²SCAN+rVV10 with spin–orbit coupling": -4.78}, "above_the_valence_band_eV": {"HSE06": 2.11, "screened hybrid": 2.47, "r²SCAN+rVV10": 2.02, "rev-vdW-DF2": 1.65, "r²SCAN+rVV10 with spin–orbit coupling": 1.98}, "below_the_conduction_band_eV": {"HSE06": -0.05, "screened hybrid": 0.39, "r²SCAN+rVV10": -0.49, "rev-vdW-DF2": -0.51, "r²SCAN+rVV10 with spin–orbit coupling": -0.48}, "notes_on_the_results": {"caution": ["In HSE06 the neutral adatom has moved one of the sheet's atoms 1.3 Å off its site, so this isn't a plain adatom's value. At the charge -1, r²SCAN+rVV10 has another shape or spin than HSE06, and rev-vdW-DF2 starts from that. At the charge -1 the carrier is lower when spread over the cell in r²SCAN+rVV10, where a higher state that holds it is counted. In HSE06 the charge -1 is never the lowest (negative U)."]}}, {"transition": "(-1/-2)", "caution": "Some of these results are doubtful; see the notes after them.", "from_the_vacuum_eV": {"HSE06": -5.22, "screened hybrid": -5.29, "r²SCAN+rVV10": -5.5, "rev-vdW-DF2": -5.56, "r²SCAN+rVV10 with spin–orbit coupling": -5.5}, "above_the_valence_band_eV": {"HSE06": 1.89, "screened hybrid": 2.22, "r²SCAN+rVV10": 1.3, "rev-vdW-DF2": 1.03, "r²SCAN+rVV10 with spin–orbit coupling": 1.26}, "below_the_conduction_band_eV": {"HSE06": 0.17, "screened hybrid": 0.64, "r²SCAN+rVV10": 0.24, "rev-vdW-DF2": 0.11, "r²SCAN+rVV10 with spin–orbit coupling": 0.23}, "notes_on_the_results": {"caution": ["At the charge -1, r²SCAN+rVV10 has another shape or spin than HSE06, and rev-vdW-DF2 starts from that. At the charge -1 the carrier is lower when spread over the cell in r²SCAN+rVV10, where a higher state that holds it is counted. In HSE06 the charge -1 is never the lowest (negative U)."]}}, {"transition": "(+2/0)", "caution": "Some of these results are doubtful; see the notes after them.", "from_the_vacuum_eV": {"HSE06": -6.62, "screened hybrid": -6.66, "r²SCAN+rVV10": -6.64, "rev-vdW-DF2": -6.64, "r²SCAN+rVV10 with spin–orbit coupling": -6.63}, "above_the_valence_band_eV": {"HSE06": 0.49, "screened hybrid": 0.84, "r²SCAN+rVV10": 0.16, "rev-vdW-DF2": -0.05, "r²SCAN+rVV10 with spin–orbit coupling": 0.12}, "below_the_conduction_band_eV": {"HSE06": 1.56, "screened hybrid": 2.01, "r²SCAN+rVV10": 1.37, "rev-vdW-DF2": 1.18, "r²SCAN+rVV10 with spin–orbit coupling": 1.37}, "notes_on_the_results": {"caution": ["In HSE06 the neutral adatom has moved one of the sheet's atoms 1.3 Å off its site, so this level may join two forms."]}}, {"transition": "(0/-2)", "caution": "Some of these results are doubtful; see the notes after them.", "from_the_vacuum_eV": {"HSE06": -5.11, "screened hybrid": -5.16, "r²SCAN+rVV10": -5.14, "rev-vdW-DF2": -5.25, "r²SCAN+rVV10 with spin–orbit coupling": -5.14}, "above_the_valence_band_eV": {"HSE06": 2.0, "screened hybrid": 2.35, "r²SCAN+rVV10": 1.66, "rev-vdW-DF2": 1.34, "r²SCAN+rVV10 with spin–orbit coupling": 1.62}, "below_the_conduction_band_eV": {"HSE06": 0.06, "screened hybrid": 0.51, "r²SCAN+rVV10": -0.12, "rev-vdW-DF2": -0.2, "r²SCAN+rVV10 with spin–orbit coupling": -0.12}, "notes_on_the_results": {"caution": ["In HSE06 the neutral adatom has moved one of the sheet's atoms 1.3 Å off its site, so this level may join two forms."]}}], "agreement_of_the_methods": "HSE06, r²SCAN+rVV10 and rev-vdW-DF2 agree on the sign of the formation energy from the elements, and span 0.10 eV, or 10% of the largest. HSE06, screened hybrid, r²SCAN+rVV10 and rev-vdW-DF2 agree on its charge at mid-gap. From the vacuum, the 4 functionals' (+2/+1) levels span 0.13 eV, or 6% of HSE06's gap. From the vacuum, the 4 functionals' (+1/0) levels span 0.10 eV, or 5% of HSE06's gap. From the vacuum, the 4 functionals' (0/-1) levels span 0.25 eV, or 12% of HSE06's gap. From the vacuum, the 4 functionals' (-1/-2) levels span 0.34 eV, or 17% of HSE06's gap. From the vacuum, the 4 functionals' (+2/0) levels span 0.04 eV, or 2% of HSE06's gap. From the vacuum, the 4 functionals' (0/-2) levels span 0.14 eV, or 7% of HSE06's gap.", "states": [{"charge": 2, "method": "HSE06", "net_spin_μB": 0, "structure": "One Se lies 1.50 Å beyond the sheet's outer plane of atoms, bridging two atoms, with 2 S at 2.23 Å and 1 Zr at 3.41 Å. The sheet bends by 0.2 Å across the cell.", "Bader_charges_e": ["Se +0.44"], "one_electron_levels_in_the_gap_eV": {"HSE06": ["0.02: filled, 74% on S, 20% on Se, 6% on Zr"], "r²SCAN+rVV10 with spin–orbit coupling": ["0.03 (×2): filled"]}, "charge_correction_eV": 1.9, "nearest_atoms": ["Se 0.00 0.00 2.77", "S 0.76 1.49 1.30", "S -0.91 -1.41 1.31", "Zr 0.99 -0.58 -0.44", "S 2.69 -1.56 1.18", "S -2.76 1.59 1.24"], "next_states_found": [{"higher_by_eV": {"HSE06": 0.8}, "net_spin_μB": 2, "structure": "One Se lies 2.20 Å beyond the sheet's outer plane of atoms, in line with a site of S along the normal, with 1 S at 2.05 Å."}]}, {"charge": 1, "method": "HSE06", "net_spin_μB": 1, "structure": "One Se lies 2.10 Å beyond the sheet's outer plane of atoms, in line with a site of S along the normal, with 1 S at 2.15 Å.", "largest_moments_μB": ["Se 0.82", "S 0.10"], "Bader_charges_e": ["Se +0.26"], "one_electron_levels_in_the_gap_eV": {"HSE06": ["0.04: up, filled, 70% on S, 24% on Se, 6% on Zr", "0.20: down, filled, 57% on Se, 38% on S, 5% on Zr", "1.57: down, empty, 72% on Se, 19% on S, 9% on Zr"], "r²SCAN+rVV10 with spin–orbit coupling": ["0.08: filled", "0.27: filled", "0.87: empty"]}, "charge_correction_eV": 0.5, "nearest_atoms": ["Se 0.00 0.00 3.43", "S 0.21 -0.11 1.30", "S -3.45 -0.08 1.33", "S -1.64 3.04 1.33", "Zr -1.77 1.03 -0.22", "S -1.63 -3.25 1.34", "S 2.01 3.05 1.34"], "next_states_found": [{"higher_by_eV": {"HSE06": 0.06}, "net_spin_μB": 1, "structure": "One Se lies 1.51 Å beyond the sheet's outer plane of atoms, with 1 S at 2.16 Å and 1 Zr at 2.74 Å. The sheet bends by 0.2 Å across the cell."}, {"higher_by_eV": {"HSE06": 0.15}, "net_spin_μB": 1, "structure": "One S lies 0.60 Å outwards and 0.91 Å sideways from a site of S, with 1 Se at 2.15 Å and 2 Zr at 2.75 Å. From it, that site's other neighbours are 1 Zr at 3.84 Å. One Se lies 1.07 Å outwards and 1.19 Å sideways from a site of S, with 1 S at 2.15 Å and 1 Zr at 2.77 Å. The sheet bends by 0.2 Å across the cell."}]}, {"charge": 0, "method": "HSE06", "net_spin_μB": 0, "structure": "One S lies 0.68 Å outwards and 1.13 Å sideways from a site of S, with 1 Se at 2.21 Å and 2 Zr at 2.61 and 2.63 Å. From it, that site's other neighbours are 1 Zr at 4.04 Å. One Se lies 0.77 Å outwards and 1.10 Å sideways from a site of S, with 1 S at 2.21 Å and 2 Zr at 2.75 Å. The sheet bends by 0.3 Å across the cell.", "Bader_charges_e": ["S -0.68", "Se -0.33"], "one_electron_levels_in_the_gap_eV": {"HSE06": [], "r²SCAN+rVV10 with spin–orbit coupling": []}, "nearest_atoms": ["S 0.46 1.01 2.40", "Se -0.55 -0.95 2.49", "Zr -1.62 0.95 0.81", "Zr 2.03 1.13 0.32", "Zr 0.05 -2.36 0.20", "S 2.03 3.36 1.63", "S -1.85 -3.43 1.60", "S 0.02 1.95 -0.96", "S -1.69 -0.97 -0.97", "S 1.82 -1.03 -1.00", "S -1.78 3.35 1.77", "S -3.78 -0.14 1.76", "S 1.95 -3.36 1.62", "S 3.86 -0.05 1.68", "Zr 0.08 4.23 0.20"], "next_states_found": [{"higher_by_eV": {"HSE06": 0.09}, "net_spin_μB": 0, "structure": "One Se lies 1.57 Å beyond the sheet's outer plane of atoms, with 1 S at 2.18 Å and 1 Zr at 2.66 Å. The sheet bends by 0.2 Å across the cell."}, {"higher_by_eV": {"HSE06": 0.82}, "net_spin_μB": 0, "structure": "One Se lies 2.12 Å beyond the sheet's outer plane of atoms, in line with a site of S along the normal, with 1 S at 2.14 Å."}]}, {"charge": -1, "method": "HSE06", "net_spin_μB": 1, "structure": "One S lies 0.76 Å outwards and 1.15 Å sideways from a site of S, with 1 Se at 2.21 Å and 2 Zr at 2.56 and 2.65 Å. From it, that site's other neighbours are 1 Zr at 3.99 Å. One Se lies 0.84 Å outwards and 1.10 Å sideways from a site of S, with 1 S at 2.21 Å and 2 Zr at 2.70 and 2.78 Å. The sheet bends by 0.3 Å across the cell.", "largest_moments_μB": ["Zr 0.24", "Zr 0.18", "Zr 0.15"], "Bader_charges_e": ["S -0.70", "Se -0.36"], "one_electron_levels_in_the_gap_eV": {"HSE06": ["1.55: up, filled, 61% on Zr, 36% on S"], "r²SCAN+rVV10 with spin–orbit coupling": ["0.68: filled", "1.29: empty"]}, "charge_correction_eV": 0.42, "nearest_atoms": ["S 0.45 1.02 2.47", "Se -0.55 -0.95 2.54", "Zr -1.56 0.91 0.74", "Zr 1.96 1.05 0.41", "Zr 0.07 -2.28 0.27", "S 2.03 3.34 1.65", "S -1.84 -3.44 1.62", "S 0.06 1.96 -1.00", "S -1.69 -1.03 -1.02", "S 1.88 -1.07 -1.03", "S -1.76 3.32 1.73", "S -3.75 -0.15 1.74", "S 1.99 -3.38 1.63", "S 3.88 -0.09 1.70", "Zr 0.09 4.18 0.19"], "next_states_found": [{"higher_by_eV": {"HSE06": 0.32}, "net_spin_μB": 1, "structure": "One Se lies 0.96 Å beyond the sheet's outer plane of atoms, in a hollow, with 1 S at 2.49 Å and 3 Zr at 2.71 (×2) and 3.21 Å. The sheet bends by 0.5 Å across the cell."}]}, {"charge": -2, "method": "HSE06", "net_spin_μB": 0, "structure": "One Se lies 0.89 Å beyond the sheet's outer plane of atoms, in line with a site of S on the sheet's far side along the normal, with 3 Zr at 2.72 Å. The sheet bends by 0.6 Å across the cell.", "Bader_charges_e": ["Se -0.76"], "one_electron_levels_in_the_gap_eV": {"HSE06": ["0.39 (×2): filled, 48% on S, 28% on Se, 24% on Zr"], "r²SCAN+rVV10 with spin–orbit coupling": ["0.29 (×2): filled", "0.37 (×2): filled"]}, "charge_correction_eV": 1.74, "nearest_atoms": ["Se 0.00 0.00 2.80", "Zr 0.00 2.01 0.97", "Zr 1.74 -1.00 0.97", "Zr -1.74 -1.00 0.97", "S 2.33 1.34 1.93", "S -2.33 1.34 1.93", "S 0.00 -2.68 1.92", "S 0.00 0.01 -0.63"], "next_states_found": [{"higher_by_eV": {"HSE06": 0.63}, "net_spin_μB": 0, "structure": "One S lies 0.81 Å outwards and 1.15 Å sideways from a site of S, with 1 Se at 2.21 Å and 2 Zr at 2.55 and 2.66 Å. From it, that site's other neighbours are 1 Zr at 3.92 Å. One Se lies 0.90 Å outwards and 1.10 Å sideways from a site of S, with 1 S at 2.21 Å and 2 Zr at 2.68 and 2.78 Å. The sheet bends by 0.3 Å across the cell."}]}], "lowest_neutral_shapes_of_the_search": [{"method": "r²SCAN+rVV10, roughly, in the small cell", "above_the_lowest_eV": 0.0, "net_spin_μB": 0, "structure": "One S lies 0.64 Å outwards and 1.13 Å sideways from a site of S, with 1 Se at 2.21 Å and 2 Zr at 2.61 and 2.63 Å. From it, that site's other neighbours are 1 Zr at 4.02 Å. One Se lies 0.74 Å outwards and 1.11 Å sideways from a site of S, with 1 S at 2.21 Å and 2 Zr at 2.74 and 2.77 Å."}, {"method": "r²SCAN+rVV10, roughly, in the small cell", "above_the_lowest_eV": 0.03, "net_spin_μB": 0, "structure": "One Se lies 1.56 Å beyond the sheet's outer plane of atoms, with 1 S at 2.18 Å and 1 Zr at 2.68 Å."}, {"method": "r²SCAN+rVV10, roughly, in the small cell", "above_the_lowest_eV": 0.59, "net_spin_μB": 0, "structure": "One Se lies 2.12 Å beyond the sheet's outer plane of atoms, in line with a site of S along the normal, with 1 S at 2.13 Å."}], "run_times": ["r²SCAN+rVV10 single point in our DFT code (36 atoms): 11 s on 4 vCPUs (AMD EPYC).", "r²SCAN+rVV10 rough relaxations of the search, up to eight in turn, in our DFT code, 16 runs (37 atoms): 95 to 1,015 s each on 4 vCPUs (AMD EPYC 9755).", "relaxations with a learned potential, and not DFT (37 atoms): 5 s on one shared H100.", "r²SCAN+rVV10 single point in our DFT code, 7 runs (108 to 109 atoms): 29 to 245 s each on 16 vCPUs (AMD EPYC, AMD EPYC 9755).", "r²SCAN+rVV10 relaxation in our DFT code, 10 runs (109 atoms): 143 to 455 s each on 16 vCPUs (AMD EPYC 9755).", "HSE06 single point in our DFT code (108 atoms): 15 s on one H200.", "HSE06 relaxation in our DFT code, 18 runs (109 atoms): 12 to 46 s each on one H100.", "HSE06 search for a lower electronic state in our DFT code, 7 runs (109 atoms): 28 to 67 s each on one H100.", "r²SCAN+rVV10 search for a lower electronic state in our DFT code, 7 runs (109 atoms): 308 to 948 s each on 16 vCPUs (AMD EPYC 9755).", "screened hybrid single point in our DFT code (108 atoms): 24 s on one H100.", "screened hybrid single point with a search for a lower electronic state in our DFT code, 5 runs (109 atoms): 42 to 167 s each on one H100.", "rev-vdW-DF2 single point in our DFT code (108 atoms): 21 s on 16 vCPUs (AMD EPYC).", "rev-vdW-DF2 relaxation with a search for a lower electronic state in our DFT code, 5 runs (109 atoms): 116 to 469 s each on 16 vCPUs (AMD EPYC 9755).", "r²SCAN+rVV10 spin–orbit single point in our DFT code (108 atoms): 16 s on one H200.", "r²SCAN+rVV10 spin–orbit single point with a search for a lower electronic state in our DFT code, 5 runs (109 atoms): 17 to 63 s each on one H100."]}